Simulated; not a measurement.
{"formula": "Ge2VO6", "space_group": "P2_1/c", "property": "refractive index and optical absorption", "method": {"name": "r²SCAN+U by independent particles, moved to HSE06's gap, without excitons, local fields, phonons or spin–orbit coupling", "program": "dft", "known_error": "We have no test on magnets, and in our tests on 54 other crystals with direct gaps over 1.2 eV, it missed the refractive index measured below the gap by 3% on average."}, "notes": ["The onsets share the error of HSE06's gap. In our tests on seven magnetic oxides of Ti or V, HSE06's gap was 0.9 to 2.2 eV wider than the measured one.", "Coordinates of k are in the reciprocal axes of the conventional cell.", "The remaining notes are on the crystal's structure and ground state.", "r²SCAN+U can choose the wrong magnetic order, or give one to a crystal that really has none.", "A U can give moments to a compound with one d electron that really has none, as it does the metal SrVO₃, and VO₂, whose ions really pair."], "caution": "Some of these results are doubtful; see the notes after them.", "values": {"refractive_index_at_long_wavelengths": 1.91, "electronic_permittivity": 3.66, "refractive_index_at_589_nm": 1.97, "refractive_index_at_589_nm_by_polarisation": {"at 8° from c": 1.93, "along b": 1.96, "nearly perpendicular to the bc plane": 2.03}, "birefringence_at_long_wavelengths": 0.096, "birefringence_at_589_nm": 0.103, "abbe_number": null, "onset_of_direct_absorption_at_1_per_μm_eV": 2.8, "onset_above_band_gap_eV": 0.14, "onset_of_direct_absorption_at_10_per_μm_eV": 4.68, "direct_absorption_at_589_nm_per_μm": 0, "efficiency_of_an_ideal_solar_cell_0.5_μm_thick_by_direct_absorption_percent": 6.5}, "structure": {"cell": {"a": 9.551, "b": 8.734, "c": 5.505, "beta": 103.31}, "sites": [["Ge", "4e", 0.0431, 0.164, 0.286], ["Ge", "4e", 0.4528, 0.1594, 0.6833], ["V", "4e", 0.2496, 0.6504, 0.9988], ["O", "4e", 0.1122, 0.5212, 0.8649], ["O", "4e", 0.1114, 0.2113, 0.0305], ["O", "4e", 0.1452, 0.6737, 0.2857], ["O", "4e", 0.3562, 0.68, 0.7452], ["O", "4e", 0.3788, 0.2445, 0.3986], ["O", "4e", 0.3956, 0.529, 0.181]], "relaxed_in": "r²SCAN+U (U = 1 eV on V)", "starting_structure": "a calculated one from the Alexandria database"}, "ground_state": {"method": "r²SCAN+U", "program": "dft", "energy_above_hull_meV_per_atom": 95, "magnetic_order": "ferromagnetic", "kind_of_order_is_decided_in_this_method": false}, "notes_on_the_results": {"notes": ["Every transition is moved up by 1.62 eV, which makes the least direct gap 2.67 eV, as in HSE06. That is also its band gap, to within 0.02 eV.", "The transition across r²SCAN+U's least direct gap, at a point near k = (0, 0.29, 0), is forbidden or nearly so: its Kane energy 2|p|²/m is under 0.01 eV. The first transition at that point whose mean Kane energy is 1 eV or more lies 2.77 eV higher.", "Some polarisation reaches 1 per μm at 2.71 eV, and at 2.94 eV all of them do, a spread of 0.24 eV. The first polarisation lies perpendicular to the ab plane and the last at 38° from a, 54° apart. In between, the strongest absorption falls back to 1.3 per μm, at 2.80 eV.", "Up to 10 eV, the mean ε₂, smoothed by 0.1 eV, has peaks of 0.71 at 3.2 eV, 2.4 at 5.8 eV and 3.9 at 7.7 eV.", "The mean index rises by 0.0614 from 656 to 486 nm, for an Abbe number of 15.8, which doesn't count, since the crystal absorbs at or near those wavelengths.", "Sunlight (AM1.5G) offers 4.4 mA/cm² above the band gap of 2.66 eV, of which a film 500 nm thick on a mirror, with no reflection at its front, absorbs 3.0. With only the radiative loss of a perfect absorber with that gap, a film's efficiency would be 6.5%. That is as uncertain as the absorption near the edge.", "The shift exceeds the gap that it corrects, so the strength of the absorption near the edge is uncertain. Where that absorption is strong, the index is uncertain too, even at long wavelengths. In a magnet one shift for all transitions is crude, and those within an ion's own shell, which colour many such crystals, are missing.", "The remaining notes are on the crystal's structure and ground state.", "The crystal lies 95 meV per atom above another structure of this formula, one from our own calculations in space group P4_2/mnm.", "The magnetic order is undecided, since the lowest states are too close to rank with confidence.", "The gap depends on the order: in r²SCAN+U and on the same k-points, another state, with opposed spins and no net moment, has a gap that is 0.11 eV wider."]}, "run_times": {"this_property": ["HSE06 single point with band energies (36 atoms, 20 k-points, bands at 8 k-points, spin-polarised): 2.1 min on 16 vCPUs (AMD EPYC).", "r²SCAN+U single point with independent-particle optics (36 atoms, 96 k-points, 276 bands, k·p interpolation between the k-points, spin-polarised): 2.1 min on 16 vCPUs (AMD EPYC).", "r²SCAN+U single point with independent-particle optics (36 atoms, 96 k-points, 1 k-point for the optics, 65 empty bands, spin-polarised): 1.7 min on 16 vCPUs (AMD EPYC).", "Together these used 94 vCPU-minutes."]}}